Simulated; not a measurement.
{"film": "amorphous In–Zn oxide (In:Zn = 5:1)", "defect": "one added H", "method": "Plane-wave PAW DFT in VASP 6.6.1, with the potentials In_d, Ga_d_GW, Zn, O and H, at 450 eV, in a periodic amorphous cell of about 72 metal atoms, made self-consistent at the one k-point (¼, ¼, ¼). Each run begins with a rough one in PBEsol, which in a charged cell gives a BRMIX warning, as it starts from neutral atoms. Every run is a single point at a structure that r²SCAN relaxed in our DFT code, in a cell that a learned potential had quenched. A defect's structure is a minimum from a search about one site. It needn't be the lowest there, nor its charge the stable one. The cell has one defect for about 100 O, and a uniform background cancels any charge. Its O are matched to the perfect film's by the least movement, which also names any vacant site, and a distance from the defect is from the nearest of that site and its H. r²SCAN and LAK are meta-GGAs, and HSE06 is a screened hybrid. A quadrupole coupling, as NMR sees it, is C_Q = eQV_zz/h, where V_zz is the largest principal value in size of the electric field gradient at the nucleus, with the atoms at rest and no spin. η is that tensor's asymmetry, from 0 to 1, and near 1 the sign of C_Q means little. Q is 2.85783 for ²H, −25.58 for ¹⁷O, 772 for ¹¹⁵In, 107 for ⁷¹Ga and 122 for ⁶⁷Zn, in mb (Pyykkö, Mol. Phys. 116, 1328, 2018), the last good to 8%. The cores are frozen, so their polarisation is left out. The atoms described are any H, any hydroxyl's O, the nearest metal to any H on metal and, where electrons are trapped, the nearby metal or pair of metals whose spheres gain most s electrons in r²SCAN. Beside an H, those must also match the metals that hold the electrons in our DFT code. If that leaves no O or no metal, the most changed one is added, which is that within 4 Å whose 1s level the defect moves most, up or down. In, Ga and Zn count as bonded to O within 2.65, 2.35 and 2.5 Å, and to H within 2.45, 2.2 and 2.25, and H to O within 1.3.", "film's_making": "The film is modelled by 7 cubic, periodic and stoichiometric cells of 174 atoms, with no surface and no hydrogen of their own. A learned potential cooled each from a melt, at 30 K/ps from 1,900 to 700 K, at no pressure. Most compositions were cooled more slowly, but those like this one then tend to crystallise. 1 more of this film's cells was dropped for beginning to crystallise. r²SCAN relaxed the cells to zero pressure, though a cube keeps a shear stress of about 1 GPa, and aged them: it put a vacancy (neutral, and +2) or a proton at each O, or a hydride beside each metal atom, relaxed, undid that and relaxed again, and kept any form that was over 0.04 eV lower with no O–O or metal–metal bond. A wider search can still find lower ones. A sputtered or ALD film isn't made so, and its structure may differ.", "known_errors": "Against PySCF's r²SCAN with all electrons in 11 small molecules, the gradients at In, Ga and Zn were on average 10 to 12% too small with the usual potentials, and 2 to 4% with semicore ones, which free the next s and p shells. With either they were about 4% too small at O, and 3% too large at H. In four cells of amorphous InGaZnO₄, semicore potentials raised In's by 10%, Ga's by 9% and Zn's by 4%. No value here is corrected for that. In five defects' cells with the usual potentials, a cutoff of 600 eV or four k-points moved an element's in r²SCAN by under 1% on average. No larger cell was tried, and no second code has repeated a film.", "lab_check": "Against seven measured couplings of Zn, Ga and O in crystalline oxides and hydroxides, r²SCAN's median miss was 20%, which misses our bar of 15%, LAK's 20% and HSE06's 18%. r²SCAN's were 20 to 26% too small at three Ga, 43% at the one Zn, and up to 17% too large at three O. With semicore potentials, which we tried afterwards, its median miss was 18%. We found none at In or H, or in a film.", "series": "Quadrupole couplings: added H atoms in amorphous In–Zn oxide (In:Zn = 5:1)", "cell": {"name": "cell 4, site 123", "atoms_with_no_defect": "In60 Zn12 O102", "side_Å": 13.25, "film's_density_g/cm³": 6.63}, "charge": "+1", "hydrogen_is": "a hydroxyl", "atoms_within_4_Å_of_the_defect_or_described_below,_by_their_numbers_in_this_cell,_xyz_in_Å": "H 174: 0.00 0.00 0.00; O 157: 0.15 0.99 0.00; O 155: -0.46 -1.56 0.19; In 58: 0.11 -1.85 -1.73; In 37: -1.98 1.58 0.51; In 16: 0.73 1.46 2.14; O 123: 1.35 -0.02 -2.40; In 53: 0.81 1.98 -1.88; O 93: 1.60 -0.42 2.32; O 141: -2.52 0.57 -1.28; Zn 65: -2.02 -1.67 1.27; In 27: 1.19 -2.33 1.37; O 98: -2.11 0.17 2.06; O 88: 2.01 -2.20 -0.76; In 34: 3.05 -0.45 -1.26; O 138: -0.66 2.95 1.47; O 139: 3.22 1.31 -0.18; O 135: -1.04 -1.35 -3.33; O 99: -1.73 3.23 -1.37; O 77: -0.40 1.61 -3.58", "nuclei": [{"nucleus": "²H of atom 174", "is": "a hydroxyl's H", "neighbours_(and_how_many_O_each_metal_has)": "nearest O at 1.002 and 1.64 Å; its O has In at 2.22 Å (5 O), In at 2.26 Å (5 O), In at 2.27 Å (6 O)", "C_Q_MHz": {"r²SCAN": 0.188, "LAK": 0.185, "HSE06": 0.188}, "η": {"r²SCAN": 0.05, "LAK": 0.06, "HSE06": 0.06}}, {"nucleus": "¹⁷O of atom 157", "is": "a hydroxyl's O", "neighbours_(and_how_many_O_each_metal_has)": "In at 2.22 Å (5 O), In at 2.26 Å (5 O), In at 2.27 Å (6 O); H at 1.002 Å", "from_the_defect_Å": 1.0, "in_the_perfect_film": "In at 2.19 Å (5 O), In at 2.21 Å (5 O), In at 2.23 Å (6 O), In at 2.34 Å (5 O)", "moved_from_there_Å": 0.23, "in_the_perfect_film_in_r²SCAN": {"C_Q_MHz": 2.07, "η": 0.81}, "C_Q_MHz": {"r²SCAN": -4.12, "LAK": -4.4, "HSE06": -4.1}, "η": {"r²SCAN": 0.7, "LAK": 0.62, "HSE06": 0.74}}, {"nucleus": "¹¹⁵In of atom 58", "is": "the most changed metal within 4 Å", "neighbours": "O at 2.03, 2.03, 2.16, 2.21 and 2.30 Å; nearest metal In at 3.11 Å", "from_the_defect_Å": 2.54, "in_the_perfect_film": "O at 2.02, 2.07, 2.21, 2.27 and 2.36 Å; nearest metal In at 3.19 Å", "moved_from_there_Å": 0.97, "in_the_perfect_film_in_r²SCAN": {"C_Q_MHz": 325, "η": 0.93}, "C_Q_MHz": {"r²SCAN": -326, "LAK": -322, "HSE06": -347}, "η": {"r²SCAN": 0.49, "LAK": 0.49, "HSE06": 0.48}}], "other_atoms_within_4_Å": {"columns": "the atom (and its neighbours), its distance from the defect in Å, C_Q in MHz in the perfect film in r²SCAN, the same here in r²SCAN, LAK and HSE06, and η here in r²SCAN", "rows": ["O 155 (In2Zn) 1.64 3.57 3.17 2.92 3.39 0.92", "In 37 (6 O) 2.59 103 101 100 103 0.45", "In 16 (5 O) 2.69 -351 -275 -274 -293 0.67", "O 123 (In4) 2.75 -1.98 2.78 2.52 2.99 0.88", "In 53 (5 O) 2.85 306 300 295 314 0.85", "O 93 (In3) 2.85 5.85 5.54 5.01 5.90 0.62", "O 141 (In3) 2.88 3.41 5.02 4.68 5.25 0.34", "Zn 65 (4 O) 2.91 -25.8 -22.8 -23.2 -23.5 0.81", "In 27 (6 O) 2.95 -71 97 95 103 0.85", "O 98 (In2Zn) 2.96 -3.96 -3.82 -3.47 -4.16 0.62", "O 88 (In4) 3.08 1.93 -1.47 -1.37 -1.57 0.50", "In 34 (5 O) 3.33 -102 119 117 126 0.81", "O 138 (In3Zn) 3.36 3.84 3.86 3.61 4.07 0.43", "O 139 (In3) 3.48 4.93 5.26 4.79 5.61 0.33", "O 135 (In3) 3.74 5.87 5.72 5.34 5.98 0.23", "O 99 (In4) 3.91 2.19 2.15 2.00 2.31 0.44", "O 77 (In4) 3.94 2.47 2.42 2.31 2.54 0.34"]}, "run_times": ["r²SCAN ground state, with core levels and field gradients, in VASP, 2 runs (174 to 175 atoms): 509 to 573 s each on 16 vCPUs (Intel Xeon).", "LAK ground state, with core levels and field gradients, in VASP (175 atoms): 957 s on 16 vCPUs (Intel Xeon).", "HSE06 ground state, with core levels and field gradients, in VASP (175 atoms): 2,453 s on 16 vCPUs (Intel Xeon)."]}